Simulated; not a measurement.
{"formula": "KNa3Al4Si4O16", "space_group": "P6_3", "property": "phonon spectrum", "method": {"name": "harmonic phonons by finite displacements in r²SCAN", "program": "Our DFT code for the forces and phonopy 4.13 for the interpolation, with our own scripts for the force constants and sums", "known_error": "In our tests of r²SCAN, 11 of 136 crystals with a measured structure had an imaginary mode, and in 7 crystals whose lowest mode was at 20i to 73i cm⁻¹, VASP's lay within 9 cm⁻¹ of it."}, "notes": ["The force constants are from frozen waves at 4 distinct wavevectors, on a superlattice that is at least 16 Å across.", "The LO–TO splitting is from Born charges and ε∞ found by perturbation theory in our DFT code with r²SCAN.", "The optical frequencies at Γ are without the shift of the longitudinal modes.", "The zone's boundary is listed only where a wave doubles the cell.", "The dispersion's lines are in the reciprocal axes of the conventional cell, and run from Γ up to the wave that doubles the primitive cell. A point with * is interpolated, which is least sure for the lowest branches, and can make a real mode imaginary. At ζ = 0 the longitudinal modes have their shift for that direction. Only the lowest and the highest modes are listed, and … stands for the rest.", "A negative frequency is an imaginary one.", "The remaining notes are on the crystal's structure and ground state.", "The gap in r²SCAN is typically 20 to 30% too narrow, by our tests."], "caution": "Some of these results are doubtful; see the notes after them.", "values": {"has_imaginary_modes": true, "most_imaginary_frequency_cm-1": -51, "most_imaginary_at": "M", "highest_frequency_cm-1": 1138, "optical_frequencies_at_gamma_cm-1": [-47, -47, -38, -38, 80, 80, 87, 90, 90, 93, 93, 96, 98, 98, 99, 106, 114, 114, 124, 124, 125, 129, 129, 130, 132, 132, 133, 134, 134, 142, 155, 156, 156, 156, 158, 158, 160, 164, 177, 178, 178, 187, 187, 195, 201, 219, 222, 222, 224, 226, 226, 230, 243, 243, 247, 247, 254, 262, 265, 265, 268, 268, 274, 291, 291, 293, 293, 304, 312, 312, 325, 325, 342, 342, 342, 344, 344, 376, 376, 385, 385, 387, 391, 393, 397, 397, 403, 410, 415, 416, 416, 431, 431, 439, 444, 444, 449, 449, 456, 461, 461, 466, 466, 485, 508, 508, 535, 551, 551, 573, 613, 613, 631, 631, 639, 663, 686, 687, 691, 691, 693, 701, 701, 703, 703, 709, 709, 718, 718, 718, 739, 751, 751, 969, 970, 970, 971, 971, 977, 978, 986, 986, 987, 989, 989, 991, 991, 994, 994, 994, 1003, 1011, 1015, 1015, 1020, 1020, 1052, 1056, 1056, 1070, 1070, 1081, 1081, 1111, 1120], "highest_longitudinal_frequency_at_gamma_cm-1": 1138, "frequencies_at_zone_boundary_cm-1": {"M": [-51, -43, -31, -30, 64, 70, 70, 78, 83, 93, 93, 96, 97, 99, 106, 106, 109, 110, 114, 114, 117, 119, 122, 125, 130, 130, 134, 136, 136, 139, 141, 142, 145, 149, 150, 152, 155, 157, 161, 161, 162, 166, 170, 174, 177, 186, 186, 189, 196, 205, 205, 213, 218, 228, 229, 235, 236, 244, 250, 258, 261, 262, 265, 266, 277, 281, 287, 289, 298, 307, 314, 318, 319, 329, 334, 337, 341, 342, 351, 361, 363, 376, 387, 387, 388, 390, 397, 402, 405, 408, 408, 410, 411, 419, 426, 431, 437, 438, 444, 445, 448, 453, 459, 465, 496, 501, 509, 510, 518, 530, 543, 551, 566, 593, 614, 623, 624, 643, 660, 670, 687, 688, 692, 693, 697, 699, 706, 709, 713, 722, 722, 729, 733, 736, 748, 761, 968, 969, 970, 972, 972, 975, 978, 986, 989, 990, 992, 992, 993, 993, 999, 1000, 1001, 1003, 1011, 1014, 1019, 1020, 1049, 1050, 1056, 1058, 1076, 1080, 1093, 1100, 1117, 1119], "L": [-29, -29, 23, 23, 47, 47, 86, 86, 95, 95, 98, 98, 101, 101, 106, 106, 111, 111, 115, 115, 122, 122, 125, 125, 133, 133, 136, 136, 141, 141, 146, 146, 148, 148, 151, 151, 156, 156, 160, 160, 170, 170, 173, 173, 178, 178, 184, 184, 195, 195, 199, 199, 206, 206, 213, 213, 230, 230, 248, 248, 260, 260, 272, 272, 279, 279, 303, 303, 309, 309, 314, 314, 327, 327, 343, 343, 353, 353, 368, 368, 373, 373, 380, 380, 388, 388, 397, 397, 402, 402, 413, 413, 419, 419, 427, 427, 432, 432, 442, 442, 446, 446, 454, 454, 496, 496, 510, 510, 524, 524, 530, 530, 617, 617, 625, 625, 640, 640, 657, 657, 686, 686, 690, 690, 701, 701, 711, 711, 712, 712, 721, 721, 733, 733, 742, 742, 968, 968, 971, 971, 975, 975, 984, 984, 988, 988, 992, 992, 993, 993, 1002, 1002, 1007, 1007, 1014, 1014, 1017, 1017, 1042, 1042, 1067, 1067, 1078, 1078, 1083, 1083, 1129, 1129], "A": [-28, -28, -25, -25, 42, 42, 64, 64, 68, 68, 98, 98, 98, 98, 98, 98, 112, 112, 114, 114, 116, 116, 127, 127, 129, 129, 141, 141, 141, 141, 145, 145, 152, 152, 157, 157, 158, 158, 162, 162, 174, 174, 178, 178, 178, 178, 183, 183, 196, 196, 204, 204, 225, 225, 231, 231, 234, 234, 236, 236, 266, 266, 275, 275, 282, 282, 286, 286, 299, 299, 327, 327, 333, 333, 336, 336, 343, 343, 358, 358, 374, 374, 381, 381, 391, 391, 398, 398, 403, 403, 410, 410, 417, 417, 433, 433, 435, 435, 442, 442, 447, 447, 449, 449, 481, 481, 504, 504, 524, 524, 531, 531, 627, 627, 634, 634, 635, 635, 671, 671, 691, 691, 696, 696, 696, 696, 706, 706, 708, 708, 724, 724, 725, 725, 733, 733, 967, 967, 972, 972, 976, 976, 987, 987, 988, 988, 991, 991, 993, 993, 993, 993, 1003, 1003, 1020, 1020, 1021, 1021, 1044, 1044, 1070, 1070, 1074, 1074, 1077, 1077, 1132, 1132]}, "dispersion_cm-1": {"(ζ, 0, 0)": {"ζ = 0": [-47, -40, -38, -38, 0, 0, 0, 80, 80, 87, 90, 90, 93, 93, 96, 98, 98, 99, 106, 114, 116, "…", 1070, 1081, 1081, 1111, 1111, 1120], "ζ = 1/4*": [-51, -44, -35, -33, 37, 44, 63, 82, 84, 86, 92, 95, 96, 97, 98, "…", 1081, 1086, 1105, 1115, 1119], "ζ = 3/8*": [-51, -44, -32, -31, 54, 58, 78, 81, 83, 91, 94, 95, 97, 98, 103, "…", 1080, 1090, 1102, 1116, 1119], "ζ = 1/2": [-51, -43, -31, -30, 64, 70, 70, 78, 83, 93, 93, 96, 97, 99, 106, 106, "…", 1080, 1093, 1100, 1117, 1119]}, "(ζ, ζ, 0)": {"ζ = 0": [-47, -40, -38, -38, 0, 0, 0, 80, 80, 87, 90, 90, 93, 93, 96, 98, 98, 99, 106, 114, 116, "…", 1070, 1081, 1081, 1111, 1111, 1120], "ζ = 1/4*": [-51, -41, -36, -31, 61, 73, 82, 83, 84, 91, 94, 97, 98, 99, 101, "…", 1087, 1090, 1099, 1117, 1119], "ζ = 1/3*": [-51, -37, -37, -33, 78, 78, 78, 87, 87, 89, 91, 98, 98, 99, 105, 105, 106, 109, 109, 121, 121, 123, 123, 123, "…", 1058, 1058, 1071, 1091, 1091, 1094, 1118, 1118], "ζ = 1/2": [-51, -43, -31, -30, 64, 70, 70, 78, 83, 93, 93, 96, 97, 99, 106, 106, "…", 1080, 1093, 1100, 1117, 1119]}, "(0, 0, ζ)": {"ζ = 0": [-47, -47, -38, -38, 0, 0, 0, 80, 80, 90, 90, 90, 93, 93, 96, 98, 98, 100, 106, 114, 114, 124, 124, 127, 129, 129, 130, "…", 1070, 1070, 1077, 1081, 1081, 1120, 1138], "ζ = 1/6*": [-48, -48, -27, -21, 27, 27, 45, 76, 80, 81, 86, 92, 93, 93, 94, "…", 1076, 1080, 1081, 1122, 1137], "ζ = 1/4*": [-47, -47, -12, 17, 41, 41, 61, 66, 72, 75, 89, 93, 94, 94, 96, "…", 1075, 1078, 1081, 1124, 1137], "ζ = 1/2": [-28, -28, -25, -25, 42, 42, 64, 64, 68, 68, 98, 98, 98, 98, 98, 98, 112, 112, 114, 114, 116, 116, 127, 127, 129, 129, 141, 141, 141, 141, "…", 1044, 1044, 1070, 1070, 1074, 1074, 1077, 1077, 1132, 1132]}}, "density_of_states": {"bin_width_cm-1": 100, "percent_of_modes": [6, 21, 11, 12, 11, 4, 7, 7, 0, 9, 9, 1], "percent_imaginary": 1.9}, "mean_frequency_cm-1": null, "zero_point_energy_meV_per_atom": null, "vibrational_entropy_J_per_K_mol_atoms": null, "isochoric_heat_capacity_J_per_K_mol_atoms": null}, "structure": {"cell": {"a": 9.956, "c": 8.391}, "sites": [["K", "2a", 0, 0, 0.0027], ["Na", "6c", 0.0046, 0.4472, 0.4961], ["Al", "2b", "1/3", "2/3", 0.2979], ["Al", "6c", 0.0881, 0.3313, 0.8092], ["Si", "2b", "1/3", "2/3", 0.6951], ["Si", "6c", 0.0888, 0.3322, 0.1806], ["O", "2b", "1/3", "2/3", 0.5034], ["O", "6c", 0.0149, 0.309, 0.0029], ["O", "6c", 0.0443, 0.7794, 0.8066], ["O", "6c", 0.0617, 0.7772, 0.1752], ["O", "6c", 0.1575, 0.5112, 0.2335], ["O", "6c", 0.1687, 0.5256, 0.7578]], "relaxed_in": "r²SCAN", "starting_structure": "a calculated one from the Materials Project"}, "ground_state": {"method": "r²SCAN", "program": "our DFT code", "energy_above_hull_meV_per_atom": 0, "magnetic_order": "none"}, "notes_on_the_results": {"notes": ["There are imaginary modes at 4 of the 4 wavevectors that were calculated. The lowest calculated mode is 51i cm⁻¹ at M. It has 80% of its kinetic energy on O and 13% on Na. O moves furthest. So the crystal would distort at 0 K, unless zero-point motion prevents it. Heat can make such a structure stable, which harmonic phonons can't show.", "The sums over the modes don't count as values, since they need every mode to be real. With every imaginary mode, which is 1.9% of all, taken as a real one of the same size, the sums over the zone give a mean frequency of 463 cm⁻¹, a zero-point energy of 86.2 meV per atom, and at 298 K an entropy of 18.3 and a heat capacity of 16.7 J/(K·mol of atoms). The lowest gap in the spectrum runs from 551 to 566 cm⁻¹."]}, "run_times": {"this_property": ["Our DFT code, r²SCAN single point, 254 runs: from 28 s (56 atoms, 48 k-points) to 3.2 min (112 atoms, 24 k-points) on 16 vCPUs, summing to 5.7 h.", "Our DFT code, r²SCAN DFPT permittivity and Born charges with their ground state (56 atoms, 3×3×3 k-mesh, further k-points of its own for the field's response): 68 s on 16 vCPUs (Intel Xeon).", "phonopy, phonon spectrum and thermal properties from given force constants (56 atoms): 18 s on 4 vCPUs (AMD EPYC).", "phonopy, phonon density of states from given force constants (56 atoms): 7 s on 4 vCPUs (AMD EPYC).", "phonopy, phonon dispersion from given force constants (56 atoms): 3 s on 4 vCPUs (AMD EPYC).", "Together these used 91 vCPU-hours."]}}